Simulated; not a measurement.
{"formula": "CaGaNbO5", "space_group": "C2/c", "property": "relaxed structure and formation energy", "method": {"name": "r²SCAN", "program": "dft", "known_error": "On oxides and halides in our tests, it missed measured formation enthalpies by 0.07 eV per atom and volumes by 1% on average. Its competing phases and elements may have used one too. Put on one zero, their energies agreed within 0.13 meV per atom in nine of ten, but about one magnetic run in fifty ended in another state."}, "notes": ["A learned potential took the relaxation's first steps, and DFT finished it. No distortion of lower symmetry was looked for, except any that an order of spins or orbitals brings, so the crystal may be unstable against one.", "The hull is built from a list of measured and predicted phases of these elements, in the same method. Most of those were relaxed by a learned potential and then loosely by DFT, which in a few left the potential's cell as it was.", "In our tests the cohesive energies of 22 transition metals missed by 0.4 eV per atom on average, and a compound carries its elements' errors in proportion.", "A label such as O1 counts that element's sites, in the structure's order.", "The formation energy is relative to fcc Ca, α-Ga, bcc Nb and O₂ molecules.", "Our list of phases has no other structure of this formula, so none was compared.", "In a wide-gap oxide of Ti, V, Nb, Ta, Mo or W, the gap in r²SCAN is typically 0 to 15% below the measured edge of absorption, by our tests."], "structure": {"cell": {"a": 6.75, "b": 9.074, "c": 7.417, "beta": 114.17}, "sites": [["Ca", "4e", 0, 0.3299, 0.25], ["Ga", "4e", 0, 0.6841, 0.25], ["Nb", "4a", 0, 0, 0], ["O", "4e", 0, 0.0715, 0.25], ["O", "8f", 0.1066, 0.2025, 0.6058], ["O", "8f", 0.1934, 0.4464, 0.9195]], "relaxed_in": "r²SCAN", "before_relaxation": {"source": "a calculated one from the Alexandria database", "space_group": "C2/c", "cell": {"a": 6.875, "b": 9.178, "c": 7.547, "beta": 114.68}, "sites": [["Ca", "4e", 0, 0.3288, 0.25], ["Ga", "4e", 0, 0.684, 0.25], ["Nb", "4a", 0, 0, 0], ["O", "4e", 0, 0.0713, 0.25], ["O", "8f", 0.1054, 0.2038, 0.6058], ["O", "8f", 0.1931, 0.4481, 0.9165]]}}, "values": {"formation_energy_eV_per_atom": -2.829, "energy_above_hull_meV_per_atom": 29, "cohesive_energy_eV_per_atom": 6.02, "band_gap_eV": 3.51, "gap_is_direct": false, "least_direct_gap_eV": 3.55, "density_g_per_cm3": 4.53, "volume_Å3_per_atom": 12.95, "magnetic_order": "none", "dimensions_of_bonding": 3, "is_polar": false, "nearest_neighbours_Å": {"Ga–O": 1.83, "Nb–O": 1.96, "Ca–O": 2.34}, "neighbours": {"Ca": "7 O at 2.34 to 2.70 Å", "Ga": "4 O at 1.83 Å [GaO₄ tetrahedron, angles 99 to 115°]", "Nb": "6 O (2 at 1.96, 2 at 1.97 and 2 at 2.01 Å) [NbO₆ octahedron, angles 86 to 94°]", "O1": "2 Nb at 1.96 Å (141° apart) and 1 Ca at 2.34 Å", "O2": "1 Ga at 1.83 Å, 1 Nb at 2.01 Å (Ga–O–Nb 125°) and 2 Ca at 2.44 and 2.70 Å", "O3": "1 Ga at 1.83 Å, 1 Nb at 1.97 Å (Ga–O–Nb 137°) and 1 Ca at 2.46 Å"}, "shortest_distances_of_other_pairs_Å": {"Ca–Ga": 3.21, "Ga–Nb": 3.41, "Ca–Nb": 3.48, "Nb–Nb": 3.71}, "lowest_mixture_of_other_formulas": [{"formula": "Ca6Ga7Nb3O24", "space_group": "R-3c", "share_of_atoms": 0.556, "formation_energy_eV_per_atom": -2.771, "structure_is_from": "our own calculations"}, {"formula": "CaNb2O6", "space_group": "Pbcn", "share_of_atoms": 0.375, "formation_energy_eV_per_atom": -3.127, "structure_is_from": "the Materials Project"}, {"formula": "Ga2O3", "space_group": "C2/m", "share_of_atoms": 0.069, "formation_energy_eV_per_atom": -2.087, "structure_is_from": "the Materials Project"}], "energy_above_that_mixture_meV_per_atom": 29}, "notes_on_the_results": {"notes": ["Through its 7 O, Ca shares edges with 2 Ca, 1 Ga and 4 Nb, and corners with 4 Ga. Through its 4 O, Ga shares an edge with 1 Ca, and corners with 4 Ca and 4 Nb. Through its 6 O, Nb shares edges with 4 Ca, and corners with 4 Ga and 2 Nb (Nb–O–Nb 141°).", "No moments survive from a start with parallel spins.", "The band gap is indirect, from a point near k = (0.28, 0.03, −0.19) to Γ. At their nearest, the two edges' k-points lie 0.27 Å⁻¹ apart. The least direct gap lies at Γ. Here k is in the reciprocal axes of the conventional cell."]}, "run_times": {"relaxation_and_ground_state": ["The learned potential PET-MAD, first guess at the structure, which DFT may not use (16 atoms): 14 s on 4 vCPUs (AMD EPYC).", "r²SCAN single point (16 atoms, 48 k-points, spin-polarised): 22 s on 4 vCPUs (AMD EPYC).", "r²SCAN single point (16 atoms, 192 k-points): 10 s on 16 vCPUs (AMD EPYC).", "r²SCAN relaxation (16 atoms, 48 k-points, 5 steps): 7 s on 16 vCPUs (AMD EPYC).", "r²SCAN single point with band energies (16 atoms, 45 k-points, bands at 117 k-points): 13 s on 16 vCPUs (AMD EPYC).", "r²SCAN single point with band energies, 2 runs (16 atoms, 45 k-points): 11 s (bands at 15 k-points) and 12 s (bands at 20 k-points) on 4 vCPUs (AMD EPYC).", "Together these used 12 vCPU-minutes."]}}